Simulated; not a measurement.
{"series": "Decomposition of Al(L)3 in the gas", "what_changes": "the ligand L", "about": "These values are gathered from the members' own records, and the series may have further members that aren't given here. A pair of members is compared in the methods that have both. The methods disagree on it if two put it in opposite orders, each by more than any stated margin, and it's otherwise too close to tell if one is within that margin. Signs are counted likewise. A percentage is null where the mean size is within the margin. Agreement between methods doesn't show that they're right.", "quantities": [{"quantity": "log10 of the forward rate per second of the first step of decomposition, or of a ceiling on it, at 300 °C", "methods_and_checks": ["Single points in Gaussian bases in the DFT code, on PBE0-D3(BJ) structures, for the single steps that a search with the learned potential OrbMol-v2 found likeliest. Saddles have transition-state theory's rates, and bonds that break without one a ceiling, from rejoining at every collision. The rates are for 10 Pa of the vapour in 100 Pa of N2, and are forward ones alone, so less is lost where the products rejoin. Surfaces, chains and routes of several steps aren't counted, and can be far faster. Against 5 measured rates of silanes' and aluminium alkyls' eliminations at high pressure, the rates were off by a mean factor of 18.1 in ωB97M-V, 19.8 in PBE0-D3(BJ) and 86.0 in r²SCAN-D4. As free-energy barriers, in ωB97M-V, 8 differences between them of over 0.2 eV (0.68 on average) were 29% off, and 100% had the right sign. So ωB97M-V missed our pass mark (tenfold, with differences under 50% off and 85% right in sign). No transition metal's rate was checked, nor the slowing at low pressure."], "members": [{"member": "Al(C2H5)3", "note": "In ωB97M-V at 300 °C the fastest is Al(C2H5)3 → AlH(C2H5)2 + C2H4, which has the rate of its saddle. Each channel is weighted by the share of the formula units that are in its reactant.", "ωB97M-V": 1.0, "PBE0-D3(BJ)": 1.6, "r²SCAN-D4": 2.6, "ωB97M(2)": 0.6, "CCSD(T)": 0.8}, {"member": "Al(CH3)3", "note": "In ωB97M-V at 300 °C the fastest is Al(CH3)3 → Al(CH3)2 + CH3, which has only a ceiling. Each channel is weighted by the share of the formula units that are in its reactant.", "ωB97M-V": -14.8, "PBE0-D3(BJ)": -12.5, "r²SCAN-D4": -11.4, "ωB97M(2)": -14.3, "CCSD(T)": -13.7}, {"member": "Al(CH3CH(CH2)CH3)3", "note": "In ωB97M-V at 300 °C the fastest is Al(CH3CH(CH2)CH3)3 → AlH(CH3CH(CH2)CH3)2 + CH3C(CH2)CH3, which has the rate of its saddle. Each channel is weighted by the share of the formula units that are in its reactant. Its own record has doubts.", "ωB97M-V": 3.6, "PBE0-D3(BJ)": 4.3, "r²SCAN-D4": 5.4, "ωB97M(2)": 3.3, "CCSD(T)": 3.3}, {"member": "Al(N(CH3)2)3", "note": "In ωB97M-V at 300 °C the fastest is Al(N(CH3)2)3 → AlH(N(CH3)2)2 + CH3NCH2, which has the rate of its saddle. The vapour is then mostly oligomers, whose own channels weren't calculated, so this is only the route through the few single molecules, and not the vapour's rate. Its own record has doubts.", "ωB97M-V": -5.0, "PBE0-D3(BJ)": -4.3, "r²SCAN-D4": -3.2, "ωB97M(2)": -5.0, "CCSD(T)": -5.3}, {"member": "AlBr3", "note": "In ωB97M-V at 300 °C the fastest is AlBr3 → AlBr2 + Br, which has only a ceiling. It's for single molecules, with no oligomer counted.", "ωB97M-V": -22.9, "PBE0-D3(BJ)": -22.2, "r²SCAN-D4": -22.6, "ωB97M(2)": -23.3, "CCSD(T)": -23.4}, {"member": "AlCl3", "note": "In ωB97M-V at 300 °C the fastest is AlCl3 → AlCl2 + Cl, which has only a ceiling. Each channel is weighted by the share of the formula units that are in its reactant. Its own record has doubts.", "ωB97M-V": -30.4, "PBE0-D3(BJ)": -28.8, "r²SCAN-D4": -29.1, "ωB97M(2)": -29.6, "CCSD(T)": -29.6}, {"member": "AlF3", "note": "In ωB97M-V at 300 °C the fastest is AlF3 → AlF2 + F, which has only a ceiling. It's for single molecules, with no oligomer counted.", "ωB97M-V": -44.4, "PBE0-D3(BJ)": -42.0, "r²SCAN-D4": -43.1, "ωB97M(2)": -43.4, "CCSD(T)": -44.7}, {"member": "AlH3", "note": "In ωB97M-V at 300 °C the fastest is AlH3 → AlH + H2, which has the rate of its saddle. It's for single molecules, with no oligomer counted.", "ωB97M-V": -13.6, "PBE0-D3(BJ)": -12.1, "r²SCAN-D4": -11.6, "ωB97M(2)": -14.7, "CCSD(T)": -13.3}, {"member": "AlI3", "note": "In ωB97M-V at 300 °C the fastest is AlI3 → AlI2 + I, which has only a ceiling. Each channel is weighted by the share of the formula units that are in its reactant. Its own record has doubts.", "ωB97M-V": -15.3, "PBE0-D3(BJ)": -15.2, "r²SCAN-D4": -14.8, "ωB97M(2)": -16.1, "CCSD(T)": -16.1}], "agreement": {"margin": 0.5, "all methods": {"on_each_member's_sign": {"agree": 9, "disagree": 0}, "on_each_pair's_order": {"agree": 34, "disagree": 0, "too_close_to_tell": 2}}, "PBE0-D3(BJ) against ωB97M-V": {"on_each_member's_sign": {"agree": 9, "disagree": 0}, "on_each_pair's_order": {"agree": 34, "disagree": 0, "too_close_to_tell": 2}, "mean_difference": 1.18, "mean_absolute_difference_as_percent_of_the_mean_size": 7.0, "mean_absolute_difference_in_changes_between_members_as_percent_of_their_mean_size": 5.2}, "r²SCAN-D4 against ωB97M-V": {"on_each_member's_sign": {"agree": 9, "disagree": 0}, "on_each_pair's_order": {"agree": 34, "disagree": 0, "too_close_to_tell": 2}, "mean_difference": 1.56, "mean_absolute_difference_as_percent_of_the_mean_size": 9.3, "mean_absolute_difference_in_changes_between_members_as_percent_of_their_mean_size": 5.7}, "ωB97M(2) against ωB97M-V": {"on_each_member's_sign": {"agree": 9, "disagree": 0}, "on_each_pair's_order": {"agree": 34, "disagree": 0, "too_close_to_tell": 2}, "mean_difference": -0.0778, "mean_absolute_difference_as_percent_of_the_mean_size": 3.5, "mean_absolute_difference_in_changes_between_members_as_percent_of_their_mean_size": 4.8}, "CCSD(T) against ωB97M-V": {"on_each_member's_sign": {"agree": 9, "disagree": 0}, "on_each_pair's_order": {"agree": 34, "disagree": 0, "too_close_to_tell": 2}, "mean_difference": -0.0222, "mean_absolute_difference_as_percent_of_the_mean_size": 3.0, "mean_absolute_difference_in_changes_between_members_as_percent_of_their_mean_size": 4.0}}}]}